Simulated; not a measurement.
{"material": "Cmcm BaPd(010) on I4/mmm MoSi₂(001)", "family": "joints between two conductors", "design": {"substrate": "MoSi2", "film": "BaPd", "fit": 1}, "method": "One abrupt interface between two stoichiometric slabs in vacuum, at 0 K, with the film strained to the substrate. Indices are on the axes of each space group's standard setting. Each crystal was relaxed beforehand in r²SCAN+rVV10 in VASP. The learned potential PET-MAD ranked its faces and endings, and with D3 chose the arrangement, and but for magnetic metals and some other magnets set the film's thinning and inner displacements and each slab's far face, which DFT holds as they are. r²SCAN+rVV10 in our DFT code (PAW, 480 eV, dipole correction) relaxed up to 6 Å on each side of the interface, and the same atoms of each slab alone, for up to three pairs of endings. The values are those of the pair with the highest work of separation less the cost of its two cuts, which is the potential's less what the bare slabs gain in DFT.", "check_against_measurements": {"summary": "The works were compared with published values for 30 pairs. The 6 pairs of solid elements, whose values rest on estimated surface energies, were 0.27 J/m² off (root mean square), but the 24 of a metal on a carbide, nitride or boride, mostly measured as liquid drops and then raised by 28% (the median by which the solid metals' calculated surface energies exceed their liquids' measured surface tensions), were 1.3 J/m² too high on average, and their differences hardly beat predicting none (1.15 against 1.26 J/m²). The work functions of 41 faces, nearly all of elements, were 0.31 eV off, and 0.11 eV too low on average. Works between other compounds, and the distance, are unchecked. About a fifth of the library was added after this comparison: most of its magnets, ordered alloys and semimetals, every crystal of over 24 atoms, and those with Pr, Nd or a noble gas.", "properties": {"work of separation": {"bar": "missed, with an error in a change of 1.18 J/m², against a bar of 0.45 and 1.44 for predicting no change", "least_change_taken_as_resolved": "1.45 J/m²"}, "contact potential": {"bar": "missed, with an error in a change of 0.41 eV, against a bar of 0.30 and 0.82 for predicting no change", "least_change_taken_as_resolved": "0.45 eV"}}}, "warnings": ["Nothing tests how far the two crystals would react in time, or whether this interface could be grown. Other faces, endings or oxygen contents can give very different values."], "substrate": {"formula": "MoSi2", "space_group": "I4/mmm", "lattice_lengths_A": [3.198, 3.198, 7.817], "face": "(001)", "cells_in_the_ending": 1, "outer_planes_before_relaxing": "Si, Mo at 1.3 Å, Si at 2.6 Å", "on_the_relaxed_bare_face": "each element's outermost atom lies at a depth of 0.0 Å for Si and 1.2 Å for Mo", "bare_work_function_eV": 4.61}, "film": {"formula": "BaPd", "space_group": "Cmcm", "lattice_lengths_A": [4.395, 11.812, 4.611], "face": "(010)", "cells_in_the_ending": 1, "outer_planes_before_relaxing": "Ba, Pd at 0.8 Å, Pd at 2.5 Å", "on_the_relaxed_bare_face": "each element's outermost atom lies at a depth of 0.0 Å for Ba and 1.0 Å for Pd", "note": "The lattice lengths are the unstrained crystal's, and the bare levels the strained film's.", "bare_work_function_eV": 2.21}, "fit": "1 cell of BaPd(010) on 2 of MoSi₂(001), with [001] along [110], in 20.5 Å² and 26 atoms; the film is strained by +2.9% and −1.9% in the plane and −0.3% along its normal", "values": {"work_of_separation_J_per_m2": 1.46, "shortest_distance_across_A": 3.38, "contact_potential_eV": -2.39}, "standard_errors": {}, "definitions": {"work_of_separation_J_per_m2": "The energy to part the interface into two relaxed slabs, with the film still strained.", "shortest_distance_across_A": "The shortest distance between an atom of the substrate and one of the film.", "contact_potential_eV": "The film's work function less the substrate's, on the bare faces that join."}, "search": ["the learned potential PET-MAD, with D3's dispersion, relaxed 32 placings, and has a work of separation of 1.47 J/m² for this one", "MoSi₂ ends, before relaxing and in one cell of its face, in Si, Mo at 1.3 Å, Si at 2.6 Å", "BaPd ends, before relaxing and in one cell of its face, in Ba, Pd at 0.8 Å, Pd at 2.5 Å"], "other_endings": [], "bonding": "shortest distance across 3.38 Å (Ba–Si, the film's atom first); contacts within 1.17 times their covalent radii and 0.7 Å of both atoms' shortest: Ba–Si 19.6 per nm² at 3.38–3.40 Å, Ba–Mo 4.9 per nm² at 3.82 Å", "structure": {"cell_A": [[3.198, 3.198, 0.0], [-3.198, 3.198, 0.0], [0.0, 0.0, 35.84]], "symbols": "Si Mo Si Si Mo Si Si Mo Si Si Mo Si Si Mo Si Si Mo Si Ba Pd Pd Ba Ba Pd Pd Ba", "substrate_atoms": 18, "positions_from_the_learned_potential_A": [[-1.6, 4.79, 6.94], [-0.0, 6.39, 8.18], [-1.6, 4.8, 9.44], [3.2, 3.2, 10.74], [1.6, 1.6, 12.01], [-0.0, 0.0, 13.3], [1.6, 1.6, 14.61], [0.0, 6.39, 15.88], [1.6, 1.6, 17.15], [1.6, 4.79, 6.94], [-0.0, 3.2, 8.18], [1.6, 4.8, 9.44], [-0.0, 3.2, 10.74], [-1.6, 1.6, 12.01], [-0.0, 3.2, 13.3], [1.6, 4.79, 14.61], [-0.0, 3.19, 15.84], [1.6, 4.79, 17.16], [3.14, 3.16, 28.9], [-0.05, 3.16, 27.9], [1.54, 4.77, 26.4], [1.54, 1.56, 25.58], [1.55, 4.76, 23.04], [1.56, 1.57, 22.31], [3.15, 3.17, 20.9], [-0.04, 3.18, 19.64]], "relaxed_positions_A": [[-1.6, 4.79, 6.94], [-0.0, 6.39, 8.18], [-1.6, 4.8, 9.44], [3.2, 3.2, 10.74], [1.6, 1.6, 12.01], [-0.0, -0.0, 13.31], [1.6, 1.6, 14.63], [-0.0, 6.39, 15.91], [1.6, 1.6, 17.15], [1.6, 4.79, 6.94], [-0.0, 3.2, 8.18], [1.6, 4.8, 9.44], [-0.0, 3.2, 10.74], [-1.6, 1.6, 12.01], [-0.0, 3.2, 13.32], [1.6, 4.79, 14.63], [-0.0, 3.2, 15.86], [1.59, 4.79, 17.16], [3.17, 3.17, 28.97], [-0.03, 3.17, 27.98], [1.57, 4.78, 26.48], [1.57, 1.57, 25.65], [1.57, 4.77, 23.11], [1.57, 1.58, 22.32], [3.17, 3.18, 20.92], [-0.02, 3.18, 19.68]], "largest_force_eV_per_A": 0.016}, "run_times": ["structure search with the learned potential PET-MAD and D3 (26 atoms): 126 s on 16 vCPUs (AMD EPYC).", "r²SCAN+rVV10 relaxation of a slab in our DFT code, 2 runs (18 to 26 atoms): 31 to 65 s each on 16 vCPUs (Intel Xeon).", "r²SCAN+rVV10 single point of a slab in our DFT code, 2 runs (18 to 26 atoms): 24 to 80 s each on 16 vCPUs (Intel Xeon).", "r²SCAN+rVV10 relaxation of a slab in our DFT code (8 atoms): 31 s on 16 vCPUs (Intel Xeon).", "r²SCAN+rVV10 single point of a slab in our DFT code (8 atoms): 33 s on 16 vCPUs (Intel Xeon)."]}